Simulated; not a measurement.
{"formula": "YBiO4", "space_group": "P2/c", "property": "point defect", "of": {"defect": "Mg on Y's site"}, "method": {"name": "HSE06 supercell at one k-point, with the atoms held where r²SCAN left them after a search in PBEsol, and corrected for its size", "program": "VASP 6.6.1, with our DFT code for the band gap and the permittivities, and pydefect 0.10.1 for the correction"}, "notes": ["Charges from +3 to −1 were calculated, in a supercell of 72 atoms whose images lie 9.6 Å apart. There, at one mean-value k-point, away from Γ, VASP relaxed 18 defect structures with PBEsol, and then, with r²SCAN, the best at each charge that the defect held. A relaxation stops, often at its first step in the second functional, once it is predicted to gain under 4 meV more in the first or 8 meV in the second, and that gain is counted. One that runs out of steps may have up to 50 meV left. The size correction (after Kumagai and Oba) uses a static permittivity of 18 to 32 by axis.", "This Mg has no valence electron left to give once the defect's charge is −1, so at +3 the further holes are on the host's atoms. Only the nearest neighbours are listed, so longer bonds may be left out.", "The remaining notes are on the crystal's structure and ground state.", "The gap in r²SCAN is typically 20 to 30% too narrow, by our tests."], "caution": "Some of these results are doubtful; see the notes after them.", "structure": {"cell": {"a": 5.251, "b": 5.509, "c": 5.469, "beta": 94.39}, "sites": [["Y", "2e", 0, 0.2341, 0.25], ["Bi", "2f", 0.5, 0.7147, 0.25], ["O", "4g", 0.2442, 0.0593, 0.5709], ["O", "4g", 0.2529, 0.4508, 0.9779]], "relaxed_in": "r²SCAN", "starting_structure": "a calculated one, made by putting other elements into a structure from the Materials Project or the Crystallography Open Database and relaxing it with the learned potential PET-OMat"}, "values": {"host_band_gap_eV": 2.16, "stable_charges": [3, -1], "further_charges_may_be_stable": true, "transition_levels": [{"charges": "+3/-1", "above_valence_band_eV": 1.08, "below_conduction_band_eV": 1.08}]}, "ground_state": {"method": "r²SCAN", "program": "our DFT code", "energy_above_hull_meV_per_atom": 0, "magnetic_order": "none"}, "notes_on_the_results": {"notes": ["VASP then ran HSE06 on six of the defect's structures and on the perfect cell, with the atoms held. Those are the states that were stable in r²SCAN or might become so, and the hybrid hasn't tested any other charge. The valence-band top is the perfect cell's highest level, moved by r²SCAN's step from its k-point to the true top, and the gap of 2.2 eV is HSE06's by our DFT code. These values leave out spin–orbit coupling, which widens the ground state's gap by 0.03 eV.", "As the Fermi level rises through the gap, the defect's charge goes from +3 to −1. (+3/−1) lies 1.08 eV above the valence-band top and 1.08 eV below the conduction-band bottom. It takes more than one electron at once (negative U), and there the charge +2 lies 0.09 eV higher, +1 lies 0.06 eV higher and 0 lies 0.31 eV higher.", "Counting from the valence-band top, the study from r²SCAN's energies, in the same gap, has (+3/+2) at 1.06 eV; (+2/−1) at 1.11 eV.", "At a charge of −1, it has 6 O at 2.14 to 2.45 Å, where Y had 8 O at 2.30 to 2.47 Å (of which 2 O are now 2.76 Å away). At a charge of +3, it has 6 O at 2.00 to 2.28 Å, where Y had 8 O at 2.30 to 2.47 Å (of which 2 O are now 2.58 to 2.91 Å away), and lies 0.7 Å off the site, and one O atom has moved 1.4 Å towards the defect's site, and two O have formed a bond of 1.43 Å.", "At a charge of +2, HSE06 leaves a force of 2.0 eV/Å, net of any in the perfect cell, on an atom of a localised state that misses being stable by 0.09 eV, so that state might gain up to some tenths of an eV by relaxing."], "on_the_method": {"known_error": "Only two deep acceptors' levels were checked, which were 0.06 and 0.13 eV deeper than measured."}}, "run_times": {"this_property": ["Our DFT code, r²SCAN single point (12 atoms, 60 k-points): 5 s on 4 vCPUs (Intel Xeon 6975P-C).", "Our DFT code, HSE06 single point with band energies (12 atoms, 90 k-points, bands at 1 k-point): 70 s on 16 vCPUs (AMD EPYC).", "Our DFT code, r²SCAN single point with band energies (12 atoms, 126 k-points, bands at 4 k-points): 10 s on 4 vCPUs (AMD EPYC).", "Our DFT code, r²SCAN DFPT Γ-point phonons, permittivity and Born charges with their ground state (12 atoms, 150 k-points, further k-points of its own for the field's response): 2.1 min on 16 vCPUs (AMD EPYC).", "pydefect, finite-size charge corrections, 32 runs: 2 to 4 s each on 4 vCPUs, summing to 95 s.", "Its runs, timed or not, include those on the perfect crystal, and the semilocal search for the defect's structures."]}}